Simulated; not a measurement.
{"formula": "LuIrSi", "space_group": "Pnma", "property": "relaxed structure and formation energy", "method": {"name": "r²SCAN", "program": "dft", "known_error": "On alloys and other crystals with few anions or none in our tests, it missed measured formation enthalpies by 0.05 eV per atom and volumes by 1.5% on average. Its competing phases and elements may have used one too. Put on one zero, their energies agreed within 0.13 meV per atom in nine of ten, but about one magnetic run in fifty ended in another state."}, "notes": ["A learned potential took the relaxation's first steps, and DFT finished it. No distortion of lower symmetry was looked for, except any that an order of spins or orbitals brings, so the crystal may be unstable against one.", "The values with spin–orbit coupling rest on a further run, with no atom moved. All the others leave it out.", "The hull is built from a list of measured and predicted phases of these elements, in the same method. Most of those were relaxed by a learned potential and then loosely by DFT, which in a few left the potential's cell as it was.", "In our tests the cohesive energies of 22 transition metals missed by 0.4 eV per atom on average, and a compound carries its elements' errors in proportion.", "The states at the Fermi level are averaged over about 0.1 eV.", "The formation energy is relative to hcp Lu (ferromagnetic in r²SCAN, unlike the real metal; the moments lower it by about 25 meV per atom), fcc Ir and diamond Si."], "structure": {"cell": {"a": 6.668, "b": 4.143, "c": 7.385}, "sites": [["Lu", "4c", 0.0063, 0.25, 0.1873], ["Ir", "4c", 0.1584, 0.25, 0.564], ["Si", "4c", 0.2948, 0.25, 0.8858]], "relaxed_in": "r²SCAN", "before_relaxation": {"source": "a measured one from the Crystallography Open Database", "space_group": "Pnma", "cell": {"a": 6.64, "b": 4.129, "c": 7.426}, "sites": [["Lu", "4c", 0.0089, 0.25, 0.1864], ["Ir", "4c", 0.1586, 0.25, 0.5623], ["Si", "4c", 0.294, 0.25, 0.8849]]}}, "values": {"formation_energy_eV_per_atom": -1.182, "energy_above_hull_meV_per_atom": 0, "cohesive_energy_eV_per_atom": 6.56, "band_gap_eV": 0.0, "states_at_fermi_level_per_eV_per_atom": 0.28, "unenhanced_sommerfeld_coefficient_mJ_per_K2_per_mol_of_atoms": 0.67, "density_g_per_cm3": 12.87, "volume_Å3_per_atom": 17.0, "magnetic_order": "none", "formation_energy_with_spin_orbit_eV_per_atom": -1.182, "band_gap_with_spin_orbit_eV": 0.0, "states_at_fermi_level_with_spin_orbit_per_eV_per_atom": 0.29, "dimensions_of_bonding": 3, "is_polar": false, "nearest_neighbours_Å": {"Ir–Si": 2.45, "Lu–Si": 2.86}, "neighbours": {"Lu": "5 Si (2 at 2.86, 2 at 2.93 and 1 at 2.94 Å), 6 Ir at 2.96 to 3.18 Å and 4 Lu at 3.46 Å [1 more Si at 3.45 Å]", "Ir": "4 Si (1 at 2.45, 2 at 2.47 and 1 at 2.54 Å), 6 Lu at 2.96 to 3.18 Å and 2 Ir at 3.11 Å", "Si": "4 Ir (1 at 2.45, 2 at 2.47 and 1 at 2.54 Å) and 5 Lu (2 at 2.86, 2 at 2.93 and 1 at 2.94 Å) [1 more Lu at 3.45 Å]"}, "shortest_distances_of_other_pairs_Å": {"Si–Si": 3.82}, "lowest_mixture_of_other_formulas": [{"formula": "Lu4Ir7Si6", "space_group": "Im-3m", "share_of_atoms": 0.436, "formation_energy_eV_per_atom": -1.117, "structure_is_by_analogy": true}, {"formula": "Lu3Ir2Si2", "space_group": "Cmcm", "share_of_atoms": 0.359, "formation_energy_eV_per_atom": -1.076, "structure_is_by_analogy": true}, {"formula": "Lu3Ir2Si3", "space_group": "Cmcm", "share_of_atoms": 0.205, "formation_energy_eV_per_atom": -1.085, "structure_is_by_analogy": true}], "energy_above_that_mixture_meV_per_atom": -86}, "measured": ["Measured at an unlisted temperature: a = 6.640 Å, b = 4.129 Å and c = 7.426 Å (Monatshefte für Chemie 135, 1335, 2004; COD 1535246). The relaxed volume is 0.2% larger. In the measured cell, the relaxed fractional coordinates put every atom within 0.02 Å of its measured place.", "Measured: volume 16.97 Å³/atom (diffraction)."], "notes_on_the_results": {"notes": ["Learned potentials relaxed some other structures of this formula and put them higher, and DFT didn't calculate them. The nearest is in space group P-62m, and is estimated to lie about 150 meV per atom higher.", "The relaxed crystal is itself among the listed phases, one from the Materials Project, and the Materials Project or the COD lists a sample in its space group.", "No lower state came from starting with parallel spins.", "Its electrons could fill whole bands, but these overlap the next by at least 0.78 eV."]}, "run_times": {"relaxation_and_ground_state": ["r²SCAN single point, 4 runs (12 atoms): from 14 s (168 k-points, light settings) to 29 s (168 k-points, spin-polarised, light settings) on 4 vCPUs (AMD EPYC), summing to 90 s.", "r²SCAN single point (12 atoms, 450 k-points): 14 s on 16 vCPUs (AMD EPYC).", "r²SCAN relaxation (12 atoms, 200 k-points, 6 steps): 14 s on 16 vCPUs (AMD EPYC).", "r²SCAN single point with band energies (12 atoms, 224 k-points, bands at 204 k-points): 18 s on 16 vCPUs (AMD EPYC).", "r²SCAN single point with density of states (12 atoms, 108 k-points, 864-point k-mesh for the density of states): 18 s on 16 vCPUs (AMD EPYC).", "r²SCAN+SOC single point with density of states (12 atoms, 108 k-points, 864-point k-mesh for the density of states): 43 s on 16 vCPUs (AMD EPYC).", "Together these used 35 vCPU-minutes."]}}